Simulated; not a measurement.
{"formula": "Ag2MgGeS4", "space_group": "Pmn2_1", "property": "electric field gradients and quadrupole couplings", "method": {"name": "r²SCAN", "program": "dft", "known_error": "In our tests on 74 crystals, 83 quadrupole couplings of various elements lay typically 10% from the measured ones, and within 25% four times in five, though small ones can be far off."}, "notes": ["The gradients are for atoms at rest. Vzz is the tensor's principal value of largest size. A coupling is the size of eQVzz/h, for the isotope's tabulated quadrupole moment Q (Stone, IAEA, INDC(NDS)-0833, 2021). A site's number counts its element's sites in the structure's order.", "The remaining notes are on the crystal's structure and ground state.", "r²SCAN puts Cu's and Ag's filled d levels too high, so such a compound's gap is typically 0.6 to 1.1 eV too narrow, and can close."], "caution": "Some of these results are doubtful; see the notes after them.", "structure": {"cell": {"a": 7.688, "b": 7.071, "c": 6.581}, "sites": [["Ag", "4b", 0.2413, 0.174, 0], ["Mg", "2a", 0, 0.3541, 0.4787], ["Ge", "2a", 0, 0.6713, 0.9849], ["S", "2a", 0, 0.3826, 0.8527], ["S", "2a", 0, 0.6659, 0.3224], ["S", "4b", 0.2366, 0.8291, 0.8824]], "relaxed_in": "r²SCAN", "starting_structure": "a calculated one from the Alexandria database"}, "values": {"sites": {"Ag": {"Vzz_1e21_V_per_m2": 4.32, "asymmetry": 0.96}, "Mg": {"Vzz_1e21_V_per_m2": 0.45, "asymmetry": 0.12, "Vzz_axis": "at 71° to its shortest bond (to S)", "isotope": "25Mg", "quadrupole_coupling_size_MHz": 2.18, "highest_NQR_line_MHz": 0.651}, "Ge": {"Vzz_1e21_V_per_m2": 0.99, "asymmetry": 0.35, "isotope": "73Ge", "quadrupole_coupling_size_MHz": 4.7, "highest_NQR_line_MHz": 0.775}, "S1": {"Vzz_1e21_V_per_m2": 13.8, "asymmetry": 0.33, "isotope": "33S", "quadrupole_coupling_size_MHz": 23.1, "highest_NQR_line_MHz": 11.8}, "S2": {"Vzz_1e21_V_per_m2": 14.6, "asymmetry": 0.12, "isotope": "33S", "quadrupole_coupling_size_MHz": 24.6, "highest_NQR_line_MHz": 12.3}, "S3": {"Vzz_1e21_V_per_m2": 12.9, "asymmetry": 0.1, "isotope": "33S", "quadrupole_coupling_size_MHz": 21.6, "highest_NQR_line_MHz": 10.8}}}, "ground_state": {"method": "r²SCAN", "program": "dft", "energy_above_hull_meV_per_atom": 8, "magnetic_order": "none"}, "notes_on_the_results": {"notes": ["Among the atoms of Mg, Vzz lies along 2 different directions.", "Where the asymmetry is near 1, Vzz's sign and axis say little."]}, "run_times": {"this_property": ["r²SCAN single point with electric field gradients (16 atoms, 120 k-points): 33 s on 4 vCPUs (AMD EPYC)."]}}